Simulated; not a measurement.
{"formula": "PdPtCu3", "space_group": "C2/m", "property": "relaxed structure and formation energy", "method": {"name": "r²SCAN", "program": "dft", "known_error": "On alloys and other crystals with few anions or none in our tests, it missed measured formation enthalpies by 0.05 eV per atom and volumes by 1.5% on average. Its competing phases and elements may have used any of our builds. Put on one zero, their energies agreed within 0.13 meV per atom in nine of ten, but about one magnetic run in fifty ended in another state."}, "notes": ["A learned potential took the relaxation's first steps, and DFT finished it. No distortion of lower symmetry was looked for, except any that an order of spins or orbitals brings, so the crystal may be unstable against one.", "The values with spin–orbit coupling rest on a further run, with no atom moved. All the others leave it out.", "The hull is built from a list of measured and predicted phases of these elements, in the same method. Most of those were relaxed by a learned potential and then loosely by DFT, which in a few left the potential's cell as it was.", "In our tests the cohesive energies of 22 transition metals missed by 0.4 eV per atom on average, and a compound carries its elements' errors in proportion.", "The states at the Fermi level are averaged over about 0.1 eV.", "A label such as Cu1 counts that element's sites, in the structure's order.", "The formation energy is relative to fcc Pd (ferromagnetic in r²SCAN, unlike the real metal; the moments lower that metal by about 10 meV per Pd atom), fcc Pt and fcc Cu.", "Our list of phases has no other structure of this formula, so none was compared."], "values": {"formation_energy_eV_per_atom": -0.123, "energy_above_hull_meV_per_atom": 26, "cohesive_energy_eV_per_atom": 4.42, "band_gap_eV": 0.0, "states_at_fermi_level_per_eV_per_atom": 0.41, "unenhanced_sommerfeld_coefficient_mJ_per_K2_per_mol_of_atoms": 0.95, "density_g_per_cm3": 12.55, "volume_Å3_per_atom": 13.03, "magnetic_order": "none", "formation_energy_with_spin_orbit_eV_per_atom": -0.117, "band_gap_with_spin_orbit_eV": 0.0, "states_at_fermi_level_with_spin_orbit_per_eV_per_atom": 0.42, "dimensions_of_bonding": 3, "is_polar": false, "nearest_neighbours_Å": {"Cu–Cu": 2.49, "Pd–Cu": 2.57, "Pt–Cu": 2.61}, "neighbours": {"Pd": "9 Cu at 2.57 to 2.69 Å, 1 Pd at 2.62 Å and 2 Pt at 2.72 Å [cuboctahedron]", "Pt": "8 Cu at 2.61 to 2.68 Å, 2 Pt at 2.72 Å and 2 Pd at 2.72 Å [cuboctahedron]", "Cu1": "7 Cu at 2.49 to 2.71 Å, 2 Pd at 2.58 and 2.66 Å and 3 Pt (2 at 2.64 and 1 at 2.68 Å) [cuboctahedron]", "Cu2": "5 Cu (1 at 2.57, 2 at 2.71 and 2 at 2.77 Å), 3 Pd (2 at 2.57 and 1 at 2.65 Å) and 4 Pt (3 at 2.61 and 1 at 2.63 Å) [cuboctahedron]", "Cu3": "7 Cu at 2.53 to 2.70 Å, 1 Pt at 2.61 Å and 4 Pd (2 at 2.67 and 2 at 2.69 Å) [cuboctahedron]"}, "lowest_mixture_of_other_formulas": [{"formula": "PdCu", "space_group": "Pm-3m", "share_of_atoms": 0.4, "formation_energy_eV_per_atom": -0.124, "structure_is_from": "the Materials Project"}, {"formula": "PtCu3", "space_group": "Pm-3m", "share_of_atoms": 0.4, "formation_energy_eV_per_atom": -0.158, "structure_is_from": "the Materials Project"}, {"formula": "PtCu", "space_group": "R-3m", "share_of_atoms": 0.2, "formation_energy_eV_per_atom": -0.184, "structure_is_from": "the Materials Project"}], "energy_above_that_mixture_meV_per_atom": 26}, "structure": {"cell": {"a": 13.175, "b": 3.815, "c": 5.237, "beta": 98.15}, "sites": [["Pd", "4i", 0.1005, 0, 0.0333], ["Pt", "4i", 0.3002, 0, 0.6545], ["Cu", "4i", 0.0954, 0, 0.5388], ["Cu", "4i", 0.3029, 0, 0.1578], ["Cu", "4i", 0.4997, 0, 0.2579]], "relaxed_in": "r²SCAN", "before_relaxation": {"source": "a calculated one from the Alexandria database", "space_group": "C2/m", "cell": {"a": 13.36, "b": 3.839, "c": 5.316, "beta": 98.31}, "sites": [["Pd", "4i", 0.1003, 0, 0.0356], ["Pt", "4i", 0.3002, 0, 0.6535], ["Cu", "4i", 0.0959, 0, 0.5408], ["Cu", "4i", 0.3025, 0, 0.1566], ["Cu", "4i", 0.4998, 0, 0.2573]]}}, "notes_on_the_results": {"notes": ["The relaxed crystal is itself among the listed phases, one from Alexandria.", "No lower state came from starting with parallel or opposed spins."]}, "run_times": {"relaxation_and_ground_state": ["The learned potential PET-MAD, first guess at the structure, which DFT may not use (10 atoms): 13 s on 4 vCPUs (Intel Xeon).", "r²SCAN single point, 3 runs (10 atoms): from 10 s (270 k-points, light settings) to 15 s (72 k-points, spin-polarised) on 4 vCPUs (AMD EPYC), summing to 38 s.", "r²SCAN single point, 9 runs: from 10 s (10 atoms, 240 k-points, spin-polarised, light settings) to 39 s (20 atoms, 120 k-points, spin-polarised, light settings) on 16 vCPUs (AMD EPYC), summing to 2.8 min.", "r²SCAN relaxation, 2 runs (10 atoms): 11 s (320 k-points, 6 steps) and 24 s (756 k-points, 4 steps) on 16 vCPUs (AMD EPYC).", "r²SCAN single point with band energies (10 atoms, 360 k-points, bands at 432 k-points): 11 s on 16 vCPUs (AMD EPYC).", "r²SCAN single point with density of states (10 atoms, 162 k-points, 1,296-point k-mesh for the density of states): 11 s on 16 vCPUs (AMD EPYC).", "r²SCAN+SOC single point with density of states (10 atoms, 162 k-points, 1,296-point k-mesh for the density of states): 65 s on 16 vCPUs (AMD EPYC).", "Together these used 80 vCPU-minutes."]}}